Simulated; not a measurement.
{"formula": "Y2CrZnAs2O2", "space_group": "P-4m2", "property": "optical response and colour of a metal", "method": {"name": "r²SCAN", "program": "dft", "known_error": "In our tests on 21 metals, its reflectance near 633 nm missed the measured one by 4 percentage points in the median, but by 19 to 28 in copper, TiN and AuAl₂, and in an earlier test by 38 in VN."}, "notes": ["The spectrum is that of independent particles, without local fields or spin–orbit coupling. The free electrons' damping isn't calculated, but taken as 0.1 eV. The transitions between bands are smeared by 0.1 eV, and their lifetimes, which would smooth peaks and dips, are left out.", "A reflectance is a flat surface's at normal incidence, and the colour is that of its mirror reflection in daylight. They and ε are means over polarisations. The film is free-standing and has that mean ε, and the sunlight is AM1.5G. The sphere is far smaller than the wavelength, and a value for a range is a mean over photon energy.", "These are the figures of the magnetic order that is given, and can change much with that order. The plasma energy and colour can be far off if the moments are false.", "The lowest plasmon is taken as the first energy at which ε₁ rises through zero with an ε₂ under 2, or under 5 if that zero is sharp. The strongest peak of energy loss can lie far higher.", "The remaining notes are on the crystal's structure and ground state.", "r²SCAN can give a metal moments that are too large, or that the real one lacks, and can choose the wrong order."], "caution": "The crystal's structure or ground state is in some doubt; see the notes after the results.", "structure": {"cell": {"a": 3.936, "c": 8.897}, "sites": [["Y", "2g", 0, 0.5, 0.3785], ["Cr", "1a", 0, 0, 0], ["Zn", "1b", 0.5, 0.5, 0], ["As", "2g", 0, 0.5, 0.8193], ["O", "1c", 0.5, 0.5, 0.5], ["O", "1d", 0, 0, 0.5]], "relaxed_in": "r²SCAN", "starting_structure": "a calculated one from the Open Quantum Materials Database"}, "values": {"unscreened_plasma_energy_of_free_electrons_eV": 1.6, "least_unscreened_plasma_energy_over_polarisations_eV": 0.35, "polarisation_of_plasmon_and_onset": "across c", "lowest_plasmon_eV": 1.36, "interband_onset_eV": null, "width_of_clear_window_above_plasmon_eV": 0.0, "reflectance_percent": {"450 nm": 34, "550 nm": 29, "633 nm": 25, "650 nm": 24}, "permittivity_at_633_nm": {"ε1": 8.9, "ε2": 0.62}, "interband_ε2": {"0.5 eV": 17, "0.75 eV": 5.0, "1 eV": 8.2, "1.25 eV": 5.1, "1.5 eV": 0.65, "2 eV": 0.66, "3 eV": 7.3, "5 eV": 8.7}, "colour_CIELAB": {"L*": 60, "a*": -2, "b*": -7, "C*": 7}, "sunlight_absorbed_by_an_opaque_piece_percent": 71, "daylight_through_a_10_nm_film_percent": 68, "width_of_hyperbolic_range_eV": 0.0, "absorption_of_a_small_sphere_in_water_um2_per_um3": {"400 to 700 nm": 3.5, "700 to 1350 nm": 5.7}, "mean_interband_ε2_from_800_to_2500_nm": 6.4}, "ground_state": {"method": "r²SCAN", "program": "dft", "energy_above_hull_meV_per_atom": 43, "magnetic_order": "ferromagnetic", "kind_of_order_is_decided_in_this_method": false}, "notes_on_the_results": {"notes": ["The free electrons' plasma energy is 1.60 eV (1.9 across c and 0.4 along c). The plasmon is given for light polarised across c, where the crystal conducts best. That polarisation's ε₁ first rises through zero at 0.35 eV, but with an ε₂ of 16 that is too damped to count as a plasmon. The lowest zero that is sharp, or has little loss, is the plasmon at 1.36 eV. By axis, the lowest plasmons are: 1.36 eV (a zero at 0.35 eV is too damped) across c and none under 8 eV along c.", "Up to 8 eV, the mean ε₂ of the transitions between bands has local peaks of 17 at 0.5 eV, 8.3 at 1.0 eV, 13 at 3.8 eV and 9.7 at 5.2 eV. For light polarised across c, the ε₂ of the transitions between bands is already over 1 at 0.3 eV, the lowest energy that is looked at, so no onset is given. But it falls under 1 higher up. Counting only energies below 5 eV, it stays there longest from 1.45 eV, and that stretch ends at 2.05 eV. It is over 1 at the plasmon, so no clear window, in which it would stay under 1, opens there.", "At 633 nm, depending on the polarisation, it reflects 24% across c and 26% along c, a contrast of 2 points.", "Between 0.5 and 5 eV, a small sphere of it in water absorbs with its most prominent peak at 1.32 eV, where its cross-section for each volume is 17 μm² per μm³ and ε is −0.92 + 4.0i for the polarisation that absorbs most. By 5 eV that cross-section has risen further, to 33. The sphere's plasmon needs ε₁ near −3.5 and a small ε₂.", "From 0.53 eV to 0.73 eV, ε₁ is negative for one polarisation and positive for another, and that is the widest of several such stretches. But to count as hyperbolic it has to be larger in size than ε₂ in both, and no such range is 0.05 eV wide. Within that stretch it comes nearest at 0.64 eV, where ε is −4.8 + 14i across c and 7.6 + 2.6i along c.", "The remaining notes are on the crystal's structure and ground state.", "The magnetic order is undecided, since the lowest states are too close to rank with confidence."]}, "run_times": {"this_property": ["r²SCAN single point with independent-particle optics (8 atoms, 1,024 k-points, 105 bands, k·p interpolation between the k-points, spin-polarised): 73 s on 16 vCPUs (AMD EPYC)."]}}